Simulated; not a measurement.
{"formula": "MgGaAlO4", "space_group": "P4_122", "property": "piezoelectric response", "method": {"name": "r²SCAN, from the Berry phases and stresses of strained cells, the Born charges and the vibrations at Γ, at 0 K", "program": "dft", "known_error": "In our tests of r²SCAN on three crystals like wurtzite, d₃₃ was 2 to 20% from the measured one, and a soft crystal's coefficients, or those whose electrons' and atoms' parts largely cancel, can be much further off."}, "notes": ["The coefficients are the independent ones of one domain, in Voigt's notation, with x along a and y in the plane of a and b. e is for a held strain, and d for a free crystal. Both change sign in the inverted crystal.", "The remaining notes are on the crystal's structure and ground state.", "The gap in r²SCAN is typically 20 to 30% too narrow, by our tests."], "caution": "Some of these results are doubtful; see the notes after them.", "structure": {"cell": {"a": 5.811, "c": 8.202}, "sites": [["Mg", "4c", 0.2501, 0.2501, 0.375], ["Ga", "4a", 0, 0.2557, 0], ["Al", "4b", 0.5, 0.2559, 0], ["O", "8d", 0.0301, 0.258, 0.7579], ["O", "8d", 0.2581, 0.4798, 0.9835]], "relaxed_in": "r²SCAN", "starting_structure": "a calculated one from the Open Quantum Materials Database"}, "values": {"largest_longitudinal_e_C_per_m2": 0.0, "largest_longitudinal_d_pC_per_N": 0.0, "largest_shear_d_pC_per_N": 0.0, "size_of_hydrostatic_d_pC_per_N": 0.0, "largest_longitudinal_g_mV_m_per_N": 0.0, "largest_thickness_coupling_k2_percent": 0.0, "largest_shear_thickness_coupling_k2_percent": 0.0, "largest_clamped_film_e31f_C_per_m2": 0.0, "largest_harvesting_figure_GPa": 0.0, "e_C_per_m2": {"e14": 0.0}, "d_pC_per_N": {"d14": 0.0}, "elastic_constants_GPa": {"C11": 349, "C12": 75.5, "C13": 156, "C33": 267, "C44": 137, "C66": 56.4}}, "ground_state": {"method": "r²SCAN", "program": "dft", "energy_above_hull_meV_per_atom": 30, "magnetic_order": "none"}, "notes_on_the_results": {"notes": ["Its symmetry allows a shear response alone, and no longitudinal one. Of e₁₄, 0.00 comes from the electrons with the atoms held, and 0.00 from the atoms' shifts.", "A plate's most nearly longitudinal thickness vibration has a coupling k² of under 0.1%, however the plate is cut. A shear thickness vibration's k² is under 0.1% in any cut.", "In a film that its substrate holds in the plane, the transverse coefficient e₃₁,f, which is the charge on its faces for a stretch in the plane, is up to 0.00 C/m² in size, with the film's normal along (x, y, z) = (0.36, 0.93, 0.13). The harvesting figure e₃₁,f²/ε is under 0.1 GPa.", "The largest shear coefficient of any cut is 0.0 pC/N in size, with the field along any direction normal to c, and the shear in the plane normal to the field. The crystal isn't polar, so an equal pressure on all sides gives no polarisation.", "No total e here reaches 0.1 C/m², and two programs' values can differ by 0.02 C/m², so e and the figures that follow from it are rough.", "The remaining notes are on the crystal's structure and ground state.", "The crystal lies 30 meV per atom above another structure of this formula, one from OQMD in space group P4_122 too but with its atoms arranged differently."]}, "run_times": {"this_property": ["r²SCAN DFPT Γ-point phonons, permittivity and Born charges with their ground state (28 atoms, 36 k-points, further k-points of its own for the field's response): 1.9 min on 16 vCPUs (Intel Xeon).", "r²SCAN single point with Berry-phase polarisation, 3 runs (28 atoms, 75 k-points): 22 to 51 s each on 4 vCPUs (Intel Xeon), summing to 2.0 min.", "r²SCAN single point with Berry-phase polarisation, 2 runs (28 atoms, 75 k-points): 10 to 21 s each on 16 vCPUs.", "Together these used 46 vCPU-minutes."]}}